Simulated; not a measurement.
{"formula": "LiBiMnBr6", "space_group": "P-31c", "property": "magnetocrystalline anisotropy and orbital moments", "method": {"name": "r²SCAN with spin–orbit coupling, in the projected form, by second variation", "program": "dft", "known_error": "On insulators with first-row d³ or high-spin d⁵ ions in our tests, it missed the measured anisotropy by up to 0.35 meV per magnetic atom. On eight of those in the DFT code, second variation missed by up to 0.13 meV, which was half of that crystal's measured value, and gave the wrong sign for one with a tiny anisotropy. r²SCAN has no unique form for spins that can tilt. On 60 random magnets with small cells, in the DFT code but with older PAW data and coarser k-meshes, the spin–orbit part in its multicollinear form, which we trust less, differed from the projected form's by a median of 21%, and had the other sign for 6. In the projected form, second variation came within 10% of self-consistent runs for 56 of the 58 of those that had both."}, "notes": ["Spin–orbit coupling is added to the collinear state by second variation. In r²SCAN the spin moments within atomic spheres are Mn ±4.51 μB. This calculation leaves out the U, so its moments and gap differ from the ground state's. Without spin–orbit coupling, and on a rough k-mesh, the gap is about 3.3 eV.", "The anisotropy is for 0 K, and includes the dipolar energy. We haven't tested the orbital moments against measurements.", "The remaining notes are on the crystal's structure and ground state.", "In our tests on five chlorides and bromides, the gap in r²SCAN with a U was up to 1.5 eV too narrow.", "With spin–orbit coupling a gap in r²SCAN+U+rVV10 is usually too narrow, so it needn't be nearer the real one than the gap without.", "r²SCAN+U+rVV10 can choose the wrong magnetic order, or give one to a crystal that really has none."], "caution": "Some of these results are doubtful; see the notes after them.", "values": {"anisotropy_constant_MJ_per_m3": -0.019, "anisotropy_energy_meV_per_magnetic_atom": -0.03, "easy_plane_at_right_angles_to": "c", "direction_is_clear_of_the_known_error": false, "orbital_moments_μB": {"spins along c": {"Mn": 0.013}, "spins along [1 −1 0]": {"Mn": 0.013}}}, "structure": {"cell": {"a": 6.904, "c": 12.413}, "sites": [["Li", "2b", 0, 0, 0], ["Bi", "2c", "1/3", "2/3", 0.25], ["Mn", "2d", "2/3", "1/3", 0.25], ["Br", "12i", 0.0196, 0.3471, 0.623]], "relaxed_in": "r²SCAN+U+rVV10 (U = 1.7 eV on Mn)", "starting_structure": "a guess, made by putting other elements into a known structure and scaling its cell"}, "ground_state": {"method": "r²SCAN+U+rVV10", "program": "dft", "energy_above_hull_meV_per_atom": 21, "magnetic_order": "antiferromagnetic"}, "notes_on_the_results": {"notes": ["In the calculated order, spins are parallel out to 6.90 Å, and opposed in all of the Mn–Mn pairs at 7.38 Å and in all at 10.10 Å. The real crystal's pattern can be another.", "The spins come out lying in the plane at right angles to c. Along c they cost 0.0301 meV per magnetic atom more, so K = −0.0188 MJ/m³. K is less than semilocal functionals usually miss by in an insulator, so which direction is easier isn't settled.", "In meV per magnetic atom, the energy along [1 −1 0] less that along c is made of +0.0017 from spin–orbit coupling in second variation and −0.0318 from the dipolar fields between the atoms (without a sample's shape). Half the change in each element's spin–orbit energy is Li +0.0000, Bi +0.0129, Mn +0.0101, Br −0.0166. That splits what two elements cause together equally between them, and would add up to the first part if second order were exact. Here the shares add up to +0.0064, which is far from it, so they are at best a rough guide to which element causes the anisotropy.", "Orbital moments are means over a site's atoms, projected on orthogonalised (Löwdin) atomic orbitals, in second variation, and positive where parallel to the atom's spin.", "The elements' parts nearly cancel, so second variation may be far off a self-consistent result.", "The dipolar part is summed over the spin density of the run without spin–orbit coupling. It leaves out each atom's field on itself, taking an atom to be all the points that lie nearest to it. With touching spheres as the atoms, it would be −0.0321 meV per magnetic atom, in place of −0.0318.", "In its projected form, r²SCAN sees the spin density only along the direction that is being tested, so a tilt of the spins away from that direction has no exchange field.", "By the DFT code's own check, second variation's spin–orbit part may be off even in sign, through terms of higher order in the coupling or too coarse a k-mesh.", "The finest k-mesh has 256 points, with a smearing of 0.05 eV. The directions are compared by their free energies at that smearing. The PAW data and the cutoff, of 528 eV, are the defaults of the DFT code."]}, "run_times": {"this_property": ["r²SCAN single point (18 atoms, 32 k-points, spin-polarised): 41 s on 4 vCPUs (Intel Xeon).", "NumPy and SciPy, dipolar sum over the spin density: 44 s on 4 vCPUs (Intel Xeon).", "r²SCAN single point with force-theorem magnetic anisotropy, continued from the converged state, 2 runs (18 atoms, 32 k-points, spin-polarised): 2.1 min and 4.9 min (256-point k-mesh for the non-self-consistent bands) on 4 vCPUs (Intel Xeon).", "Together these used 34 vCPU-minutes."]}}